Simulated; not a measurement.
{"formula": "AgInO2", "space_group": "R-3m", "property": "relaxed structure and ground state", "method": {"name": "optB88-vdW", "program": "VASP 6.6.1", "in_general": "The crystal is relaxed with density functional theory in VASP, a plane-wave PAW code, using optB88-vdW, a nonlocal van der Waals functional, with spin. DFT starts from a learned potential's guess (PET-MAD or PET-OMat) where that lies near the starting structure, and from the starting structure too where the guess goes far. A few collinear magnetic orders are tried wherever a moment survives, and the relaxation keeps the starting symmetry unless such an order lowers it. All this is at 0 K, for perfectly ordered crystals, without zero-point energy, spin–orbit coupling or a Hubbard U. VASP gives the energies, forces and stresses, and our own optimiser moves the atoms and the cell, with the stress corrected for the finite cutoff."}, "values": {"volume_Å3_per_atom": 15.11, "density_g_per_cm3": 7.0, "formation_energy_eV_per_atom": -1.206, "band_gap_eV": 0.29, "least_direct_gap_eV": 0.99, "magnetic_order": "none"}, "structure": {"cell": {"a": 3.314, "c": 19.068}, "sites": [["Ag", "3a", 0, 0, 0], ["In", "3b", 0, 0, 0.5], ["O", "6c", 0, 0, 0.1098]], "relaxed_in": "optB88-vdW", "starting_structure": "a measured one from the Crystallography Open Database", "before_relaxation": {"space_group": "R-3m", "cell": {"a": 3.277, "c": 18.878}, "sites": [["Ag", "3a", 0, 0, 0], ["In", "3b", 0, 0, 0.5], ["O", "6c", 0, 0, 0.11]]}}, "measured": ["Measured at an unlisted temperature: a = 3.277 Å and c = 18.878 Å (Köhler and Jansen, Journal of Solid State Chemistry, 1987; COD 1509397). The relaxed volume is 3.3% larger. In the measured cell, the relaxed fractional coordinates put every atom within 0.01 Å of its measured place."], "notes_on_the_results": {"notes": ["Relaxed AgInO₂: space group R-3m, 4 atoms in the primitive cell, 15.11 Å³ per atom, 7.00 g/cm³", "Neighbours: Ag has 2 O at 2.09 Å (180° apart). In has 6 O at 2.20 Å [InO₆ octahedron, angles 82 to 98°]. O has 1 Ag at 2.09 Å and 3 In at 2.20 Å. The shortest Ag–Ag distance is 3.31 Å, In–In 3.31 Å and Ag–In 3.71 Å.", "Formation energy: −1.206 eV per atom, from fcc Ag (space group Fm-3m), tetragonal In (space group I4/mmm) and O₂ molecules.", "Magnetism: no moments. No lower state came from starting with parallel or opposed spins.", "Band gap (optB88-vdW): 0.29 eV, indirect, from a point near k = (0.12, 0.44, 1) to Γ. The least direct gap is 0.99 eV, at Γ. Here k is in the reciprocal axes of the conventional cell."]}, "run_times": {"this_calculation": ["VASP, optB88-vdW single point, 6 runs: from 15 s (4 atoms, 200 k-points, light settings) to 71 s (8 atoms, 100 k-points, spin-polarised, light settings) on 16 vCPUs, summing to 3.0 min.", "The learned potential PET-OMat, finite-difference Hessian to precondition DFT's relaxation, 2 runs (4 atoms): 7 to 8 s each on 4 vCPUs (AMD EPYC).", "VASP, optB88-vdW relaxation, 2 runs (4 atoms, 3 steps): 91 s (196 k-points) and 2.3 min (432 k-points) on 16 vCPUs (AMD EPYC).", "VASP, optB88-vdW single point with band energies (4 atoms, 400 k-points, bands at 247 k-points): 58 s on 16 vCPUs (AMD EPYC).", "Together these used 2.1 vCPU-hours."]}}